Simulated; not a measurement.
{"formula": "K2BaMo2O8", "space_group": "R-3m", "property": "Seebeck coefficient against doping and temperature", "of": {"carriers": "electrons"}, "method": {"name": "Boltzmann equation at a constant relaxation time, on HSE06's bands with spin–orbit coupling, as our own script fitted them to its levels and r²SCAN's", "program": "The DFT code and BoltzTraP2 26.3.1", "known_error": "In our only tests with gaps over 1 eV in r²SCAN, on three oxides and TiCoSb, whose gaps reach 2.2 eV, it fell short of all 14 measured coefficients, typically by a third."}, "notes": ["BoltzTraP2 interpolated the bands from 53 k-points that symmetry leaves distinct, and misses further points near the edges by about 3 meV.", "Each mass is that of one parabolic band with as many electrons and the same conductivity or Seebeck coefficient.", "The values without an axis are for grains of all orientations side by side.", "While one sign of carrier conducts, the coefficient depends on how the relaxation time changes with energy, and not on its length. The second set of values has scattering in proportion to the density of states, which in doped crystals missed measurements by more, nearly always falling short, and sometimes had the wrong sign.", "Doping only moves the Fermi level in the static crystal's bands, which is crude at 10²¹ per cm³. Phonon drag and polarons are left out, and whether the crystal can be so doped or so heated isn't calculated.", "The remaining notes are on the crystal's structure and ground state.", "In a wide-gap oxide of Ti, V, Nb, Ta, Mo or W, the gap in r²SCAN is typically 0 to 15% below the measured edge of absorption, by our tests."], "caution": "Some of these results are doubtful; see the notes after them.", "values": {"net_doping_per_cm3": [1e+18, 1e+19, 1e+20, 1e+21], "seebeck_coefficient_microvolt_per_K": {"300 K": [-706, -508, -312, -127], "600 K": [-783, -585, -387, -192], "900 K": [-828, -629, -431, -235]}, "seebeck_coefficient_with_scattering_by_density_of_states_microvolt_per_K": {"300 K": [-645, -447, -252, -73], "600 K": [-733, -535, -337, -144], "900 K": [-785, -588, -390, -195]}, "seebeck_coefficient_by_axis_microvolt_per_K": {"a": {"300 K": [-704, -506, -310, -125], "600 K": [-784, -586, -388, -195], "900 K": [-832, -634, -435, -240]}, "c": {"300 K": [-712, -514, -317, -132], "600 K": [-779, -581, -383, -186], "900 K": [-816, -617, -419, -221]}}, "conductivity_over_relaxation_time_1e18_per_ohm_m_s": {"300 K": [0.0085, 0.085, 0.83, 6.9], "600 K": [0.0049, 0.049, 0.49, 4.3], "900 K": [0.0033, 0.033, 0.32, 3.0]}, "conductivity_over_relaxation_time_by_axis_1e18_per_ohm_m_s": {"a": {"300 K": [0.0093, 0.093, 0.91, 7.5], "600 K": [0.0054, 0.054, 0.53, 4.7], "900 K": [0.0036, 0.036, 0.36, 3.3]}, "c": {"300 K": [0.0068, 0.068, 0.67, 5.8], "600 K": [0.004, 0.04, 0.4, 3.5], "900 K": [0.0026, 0.026, 0.25, 2.3]}}, "fermi_level_above_the_conduction_band_bottom_eV": {"300 K": [-0.15, -0.09, -0.03, 0.04], "600 K": [-0.37, -0.25, -0.13, -0.01], "900 K": [-0.62, -0.44, -0.26, -0.07]}, "conductivity_mass_in_electron_masses": {"300 K": [3.3, 3.3, 3.4, 4.1], "600 K": [5.7, 5.7, 5.8, 6.6], "900 K": [8.6, 8.6, 8.7, 9.5]}, "seebeck_mass_in_electron_masses": {"300 K": [5.2, 5.2, 5.2, 4.9], "600 K": [4.7, 4.7, 4.7, 4.5], "900 K": [4.4, 4.4, 4.4, 4.3]}, "highest_power_factor_over_relaxation_time_1e10_W_per_m_K2_s": {"300 K": 12, "600 K": 16, "900 K": 16}, "doping_at_that_power_factor_per_cm3": {"300 K": 5e+20, "600 K": 1e+21, "900 K": 1e+21}, "seebeck_coefficient_at_that_power_factor_microvolt_per_K": {"300 K": -174, "600 K": -192, "900 K": -235}, "gap_of_these_bands_eV": 5.98}, "structure": {"cell": {"a": 5.999, "c": 21.411}, "sites": [["K", "6c", 0, 0, 0.1963], ["Ba", "3a", 0, 0, 0], ["Mo", "6c", 0, 0, 0.4041], ["O", "6c", 0, 0, 0.3217], ["O", "18h", 0.1613, 0.8387, 0.5694]], "relaxed_in": "r²SCAN", "starting_structure": "a calculated one from the Materials Cloud three-dimensional crystals database, as copied in the data set Massive Atomic Diversity"}, "ground_state": {"method": "r²SCAN", "program": "dft", "energy_above_hull_meV_per_atom": 0, "magnetic_order": "none"}, "notes_on_the_results": {"notes": ["The bands are r²SCAN's, corrected by a fit to HSE06's own levels at 35 k-points. Near the edges the fit misses a point that is left out of it by about 2 meV, on average.", "The bands have a gap of 5.98 eV, against a gap of 4.89 eV in r²SCAN with spin–orbit coupling.", "Within 0.3 eV of their bottom, the conduction bands have minima at the zone-boundary point k = (0.5, 0, 0.5) (3 valleys), at the zone-boundary point k = (0, 0, 1.5) (one valley, 0.18 eV higher), at Γ (one valley, 0.20 eV higher) and at Γ (one valley, 0.22 eV higher). Here k is in the reciprocal axes of the conventional cell. Valleys with a barrier of under 15 meV between them count as one.", "The highest power factor is sought among the dopings of 10¹⁷ to 10²¹ per cm³ that give the coefficient the carriers' own sign, and leave the Fermi level within 0.5 eV of the gap. At 600 and 900 K it is still rising at one of those limits."]}, "run_times": {"this_property": ["r²SCAN+SOC single point with band energies, 4 runs (13 atoms, 50 k-points): from 7 s (bands at 5 k-points) to 32 s (bands at 28 k-points) on 16 vCPUs (Intel Xeon), summing to 70 s.", "Gaussian-process model of a hybrid's correction to the bands, 3 runs: 1 to 2 s each on 4 vCPUs, summing to 4 s.", "HSE06+SOC single point with band energies, 2 runs (13 atoms, 25 k-points, light settings): 91 s (bands at 12 k-points) and 3.2 min (bands at 18 k-points) on 16 vCPUs (Intel Xeon).", "BoltzTraP2, band interpolation and Boltzmann transport (13 atoms, 17 bands, 53 irreducible k-points): 6 s on 4 vCPUs (AMD EPYC).", "BoltzTraP2, band interpolation and search for valleys (13 atoms, 17 bands, 53 irreducible k-points): 2 s on 4 vCPUs (Intel Xeon).", "Together these used 95 vCPU-minutes."]}}